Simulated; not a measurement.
{"material": "amorphous InGaZnO₄", "defect": "Y in place of In", "method": "These results are calculated by density functional theory, in the hybrid HSE06 unless a key names another functional. The film is modelled by 6 periodic cells, with no surface, which were chosen from 8 for a low energy and a wide gap. First the learned potential PET-MAD-S 1.6 quenched them from the melt at about 60 K/ps, with springs to keep hot anions from pairing. r²SCAN then aged each by keeping whichever of over 100 local disturbances lowered it, and r²SCAN+rVV10 relaxed it to zero stress. Plain r²SCAN then relaxed its atoms once more. Each site is a random In atom of a cell. The film only relaxes about the defect, and isn't melted or annealed with it, so an impurity that was there during growth may be bonded otherwise. Our plane-wave PAW DFT code relaxed each charge at fixed volume and spin, first in r²SCAN (500 eV) from distorted starts and from the neighbouring charges' structures, and then in HSE06 (450 eV) from the best of those, at the k-point (¼, ¼, ¼), with Γ too for the band edges. Spin–orbit coupling and zero-point motion are left out. Charged cells have Kumagai and Oba's correction, and vertical levels that of Gake et al., both in our own code, with the film's dielectric constants from perturbation theory in r²SCAN, at Γ in one to three of its cells.", "known_error": "In our tests, mostly on vacancies, H and main-group guests in oxides and nitrides, a site's thermodynamic level in HSE06 moved by 0.05 eV in VASP at the same structures (root mean square), by 0.2 in a cell four times as large, and by 0.2 with 60% more starts, which moved a mean of six sites by 0.1. Most hardly moved, and a few by 1 eV or more. Those starts moved HSE06's vertical levels by 0.4 eV, and formation energies in both HSE06 and r²SCAN by 0.2, apart from two sites in Si₃N₄. Where we compared them, HSE06's gaps of such cells lay from about 1.5 eV under measured ones (SiO₂ and AlN) to about 1 over (Nb₂O₅), so whether a level near an edge is in a real film's gap isn't settled.", "check_against_measurements": "In HSE06, eleven vertical levels in amorphous oxides were 0.9 eV from measured absorption, photoemission and detrapping energies (root mean square), which misses our bar of 0.6, though an absorption also has the attraction that these leave out. The error in a change was 1.2 eV, against 2.1 for predicting none. HSE06's thermodynamic levels in two silicate glasses failed against redox potentials in melts: under 80% of pairs were in order, and changes were worse than predicting none. A melt compensates each charge and these cells don't, and the errors follow the defect's charge, by about 1 eV for each unit.", "definitions": "A level is the Fermi level at which two relaxed charges are equal in energy, whatever barrier lies between them. A vertical level keeps the atoms of its first charge, and has no attraction between electron and hole. Each method's edges are its own highest filled and lowest empty levels of the same cell with nothing added. They can be tail states, and they and the film's own traps can lie on the miscoordinated atoms that a fast quench leaves. U is the level at which a charge gains an electron less that at which it loses one. It is given only at sites where every carrier is on or beside the defect, and the spin on the Y changes in both steps with no bond between anions made or broken, so its mean needn't be the difference of the mean levels. A carrier counts as spread if under about half of it lies in a sphere of 15 atoms' volume. So small a cell can't hold a shallow, hydrogen-like state. A state with no unpaired electron is spin-restricted. Each method has its own state of each charge, which is the lowest that it found, except that one with a spread carrier has to be 0.7 eV lower to count, and one with a carrier trapped elsewhere 0.5 eV. Charges that weren't tried can be lower, as the film itself can trap further carriers. A bond is any contact within 0.45 Å of the covalent radii's sum that no third atom bridges at over 80°. Formation energies have the Fermi level at the method's own valence edge, and exchange atoms with hcp Y and tetragonal In. They leave out what the glass itself gained, where undoing the defect shows a gain. If the Y held all the change, its formal valence would be the charge plus 3. An atom's spin or share is that in its Voronoi cell.", "charges_tried": ["+1", "0", "−1"], "site": "6 of 6", "place_angstrom": [7.03, 9.74, 2.78], "bonds_of_the_In_that_was_there_in_r2scan": "O at 2.03, O at 2.04, O at 2.09, O at 2.20, O at 2.51 Å", "the_host_cells_atoms_by_number_of_bonds_in_r2scan": {"Ga": {"4": 10, "5": 4, "6": 1}, "In": {"5": 8, "6": 7}, "O": {"3": 29, "4": 31}, "Zn": {"3": 1, "4": 10, "5": 4}}, "structure_before_relaxing_made_from_the_r2scan_host": {"lattice_angstrom": [[10.852, 0.009, 0.116], [0.005, 11.096, 0.023], [0.115, 0.02, 10.898]], "positions_angstrom": {"Ga1": [1.98, 8.16, 0.97], "Ga2": [5.51, 4.21, 3.62], "Ga3": [10.78, 1.68, 2.45], "Ga4": [3.16, 4.22, 8.77], "Ga5": [2.85, 0.72, 4.8], "Ga6": [7.01, 8.14, 6.9], "Ga7": [9.15, 3.21, 10.74], "Ga8": [-0.01, 5.17, 2.72], "Ga9": [3.76, 7.09, 9.47], "Ga10": [5.55, 5.18, 7.57], "Ga11": [4.86, 7.73, 2.02], "Ga12": [4.9, 6.99, 5.09], "Ga13": [1.64, 10.48, 9.37], "Ga14": [3.97, 1.52, 7.95], "Ga15": [0.06, 2.41, 5.04], "In16": [0.74, 5.44, 10.12], "In17": [9.33, 0.13, 10.84], "In18": [3.83, 9.48, 6.91], "In19": [6.89, 8.58, 10.39], "In20": [1.81, 6.89, 6.87], "In21": [9.7, 8.4, 8.48], "In22": [9.42, 7.43, 0.89], "In23": [0.25, 2.29, 8.01], "In24": [10.63, 9.72, 3.07], "In25": [8.84, 0.07, 5.67], "In26": [7.78, 1.88, 2.81], "In27": [2.65, 11.22, 1.82], "In28": [6.36, 1.34, 10.68], "In29": [6.59, 5.05, 0.94], "O30": [7.24, 0.03, 4.24], "O31": [2.4, 2.44, 8.46], "O32": [6.36, 2.83, 1.26], "O33": [9.89, 6.07, 4.13], "O34": [5.69, 9.21, 1.35], "O35": [6.45, 10.56, 9.72], "O36": [4.61, 5.48, 9.2], "O37": [4.25, 0.77, 0.54], "O38": [7.52, 0.29, 1.38], "O39": [4.84, 8.38, 10.06], "O40": [3.23, 7.75, 5.34], "O41": [2.32, 6.85, 10.66], "O42": [8.4, 1.73, 9.76], "O43": [2.53, 4.11, 10.57], "O44": [-0.14, 0.96, 6.41], "O45": [4.26, 1.05, 6.19], "O46": [8.71, 8.5, 2.8], "O47": [10.74, 3.49, 9.83], "O48": [7.59, 7.55, 8.59], "O49": [2.96, 8.03, 8.11], "O50": [9.97, 6.67, 9.68], "O51": [7.92, 4.44, 10.33], "O52": [2.38, 10.36, 5.8], "O53": [7.41, 1.24, 6.77], "O54": [4.79, 6.08, 1.21], "O55": [9.07, 9.21, 10.45], "O56": [1.63, 5.49, 5.31], "O57": [1.62, 2.02, 1.53], "O58": [10.26, 9.62, 5.09], "O59": [10.41, 0.04, 1.59], "O60": [4.02, 0.57, 3.37], "O61": [1.85, 5.41, 2.53], "O62": [0.33, 8.14, 1.71], "O63": [2.05, 2.44, 4.96], "O64": [2.31, 9.88, 11.06], "O65": [9.35, 2.55, 1.52], "O66": [4.03, 3.65, 2.54], "O67": [5.84, 9.59, 6.77], "O68": [3.09, 8.12, 2.42], "O69": [3.36, 10.88, 8.65], "O70": [6.24, 2.58, 4.07], "O71": [5.53, 6.85, 6.8], "O72": [7.85, 7.39, 5.49], "O73": [10.42, 3.55, 6.54], "O74": [10.58, 7.14, 6.85], "O75": [5.79, 7.75, 3.66], "O76": [4.19, 3.95, 7.16], "O77": [1.3, 11.23, 3.43], "O78": [8.48, 9.68, 7.24], "O79": [10.24, 5.44, 1.14], "O80": [9.61, 1.44, 4.08], "O81": [7.25, 4.56, 7.67], "O82": [7.41, 6.98, 0.69], "O83": [0.5, 0.83, 9.68], "O84": [4.46, 5.23, 4.71], "O85": [0.61, 9.52, 8.22], "O86": [7.01, 5.08, 3.0], "O87": [1.76, 5.32, 8.25], "O88": [5.48, 2.07, 8.86], "O89": [0.21, 3.41, 3.37], "Zn90": [6.93, 10.81, 7.91], "Zn91": [4.45, 10.25, 10.31], "Zn92": [3.23, 5.01, 1.14], "Zn93": [7.74, 6.73, 3.68], "Zn94": [10.51, 5.32, 5.87], "Zn95": [1.59, 2.38, 10.54], "Zn96": [7.19, 2.69, 8.01], "Zn97": [9.67, 7.8, 5.23], "Zn98": [2.2, 3.36, 3.05], "Zn99": [2.99, 4.13, 5.66], "Zn100": [5.96, 1.13, 5.34], "Zn101": [0.63, 10.22, 6.4], "Zn102": [4.82, 1.91, 2.2], "Zn103": [8.26, 5.74, 8.96], "Zn104": [2.43, 6.71, 3.83], "Y105": [7.03, 9.74, 2.78]}}, "gap_in_hse06_ev": 2.77, "gap_in_r2scan_ev": 1.54, "levels": [{"charges": "+1/0", "above_valence_edge_in_hse06_ev": 0.86, "below_conduction_edge_in_hse06_ev": 1.91, "above_valence_edge_in_r2scan_ev": 0.01, "notes_on_hse06": ["Here the spin changes on the atoms beside the Y, and hardly on the Y itself."]}, {"charges": "0/−1", "above_valence_edge_in_hse06_ev": null, "below_conduction_edge_in_hse06_ev": null, "notes_on_hse06": ["Here there is no value, as a carrier is spread over the cell at charge −1."]}], "vertical_levels": [{"from_charge": "+1", "to_charge": "0", "above_valence_edge_in_hse06_ev": 2.65, "below_conduction_edge_in_hse06_ev": 0.12}], "states_in_hse06": [{"charge": "+1", "unpaired_electrons": 1, "carriers": "on or beside the defect", "lowest_of_the_charges_tried_at_fermi_levels": "below 0.86 eV", "formation_energy_in_r2scan_ev": -4.88, "correction_included_in_hse06_ev": 0.15, "bonds_of_the_added_Y": "O at 2.12, O at 2.18, O at 2.19, O at 2.24, O at 2.52, O at 2.60 Å", "atoms_with_most_spin": [{"atom": "O38", "spin": 0.75, "from_the_added_atom_angstrom": 2.6, "bonds": "In at 2.19, In at 2.42, Y at 2.60 Å"}, {"atom": "O59", "spin": 0.21, "from_the_added_atom_angstrom": 3.7, "bonds": "Ga at 1.93, In at 2.03, In at 2.08 Å"}], "other_minima": [{"uncorrected_energy_over_this_in_hse06_ev": 0.6, "unpaired_electrons": 1, "carriers": "some trapped elsewhere in the film"}, {"uncorrected_energy_over_this_in_hse06_ev": 0.69, "unpaired_electrons": 1}], "unpaired_electrons_tried_in_either_method": [1], "starts": {"HSE06": 3, "r²SCAN": 16}, "largest_force_ev_per_angstrom": 0.025, "relaxed_positions_of_atoms_that_moved_over_0.15_angstrom": {"Ga1": [1.93, 8.27, 0.77], "Ga3": [10.77, 1.5, 2.46], "Ga5": [3.16, 0.88, 4.96], "Ga11": [4.78, 7.91, 1.84], "Ga13": [1.62, 10.45, 9.14], "In17": [9.44, 0.07, 10.61], "In20": [1.72, 6.91, 7.0], "In24": [10.51, 9.58, 2.92], "In25": [8.95, 0.17, 5.73], "In27": [2.73, 10.95, 1.88], "O30": [7.33, 0.19, 4.35], "O34": [6.07, 9.12, 1.41], "O38": [7.53, 0.18, 1.53], "O39": [4.78, 8.4, 10.29], "O40": [3.07, 7.7, 5.38], "O45": [4.44, 1.24, 6.27], "O46": [8.72, 8.22, 2.66], "O51": [7.84, 4.28, 10.33], "O52": [2.54, 10.43, 5.67], "O53": [7.55, 1.34, 6.93], "O56": [1.57, 5.42, 5.49], "O57": [1.58, 1.85, 1.47], "O59": [9.81, 0.02, 1.68], "O61": [1.77, 5.71, 2.5], "O62": [0.27, 8.19, 1.44], "O64": [2.19, 9.95, 10.82], "O68": [3.13, 8.74, 2.07], "O70": [6.3, 2.73, 4.11], "O71": [5.6, 6.82, 6.65], "O72": [7.72, 7.84, 5.12], "O75": [5.42, 7.88, 3.64], "O77": [1.07, 11.07, 3.12], "O82": [7.45, 6.8, 0.21], "O83": [0.42, 0.73, 9.53], "O85": [0.7, 9.4, 7.96], "O86": [6.88, 5.17, 2.9], "O89": [0.36, 3.43, 3.37], "Zn91": [4.36, 10.28, 10.19], "Zn92": [3.14, 5.13, 1.21], "Zn93": [7.97, 6.51, 3.64], "Zn96": [7.25, 2.8, 8.18], "Zn98": [2.23, 3.11, 2.95], "Zn100": [6.18, 1.4, 5.49], "Zn101": [0.74, 10.22, 6.14], "Zn103": [8.17, 5.82, 9.16], "Zn104": [2.31, 6.53, 4.05], "Y105": [7.0, 9.42, 3.3]}}, {"charge": "0", "unpaired_electrons": 0, "lowest_of_the_charges_tried_at_fermi_levels": "above 0.86 eV", "formation_energy_in_r2scan_ev": -4.87, "bonds_of_the_added_Y": "O at 2.15, O at 2.16, O at 2.19, O at 2.31, O at 2.34 Å", "unpaired_electrons_tried_in_either_method": [0], "starts": {"HSE06": 2, "r²SCAN": 9}, "largest_force_ev_per_angstrom": 0.039, "relaxed_positions_of_atoms_that_moved_over_0.15_angstrom": {"O34": [5.59, 9.17, 1.25], "O39": [4.9, 8.42, 9.76], "O52": [2.49, 10.39, 5.91], "O72": [7.79, 7.68, 5.32], "O77": [1.42, 11.03, 3.43], "Zn100": [6.04, 1.26, 5.41], "Y105": [6.9, 9.66, 2.93]}}, {"charge": "−1", "unpaired_electrons": 1, "carriers": "some spread over the cell", "bonds_of_the_added_Y": "O at 2.15, O at 2.16, O at 2.18, O at 2.31, O at 2.34 Å", "atoms_with_most_spin": [{"atom": "In23", "spin": 0.03, "from_the_added_atom_angstrom": 7.7, "bonds": "O at 2.11, O at 2.12, O at 2.12, O at 2.20, O at 2.21 Å"}], "unpaired_electrons_tried_in_either_method": [1], "starts": {"HSE06": 2, "r²SCAN": 10}, "largest_force_ev_per_angstrom": 0.015, "relaxed_positions_of_atoms_that_moved_over_0.15_angstrom": {"Ga5": [3.03, 0.79, 4.89], "O34": [5.57, 9.18, 1.25], "O39": [4.9, 8.42, 9.76], "O45": [4.35, 1.19, 6.23], "O72": [7.79, 7.67, 5.31], "Zn100": [6.09, 1.3, 5.44], "Y105": [6.89, 9.67, 2.92]}}]}